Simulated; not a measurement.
{"material": "amorphous SiO₂/largely crystalline HfO₂ with an oxide layer of 75% Al and 25% Eu", "family": "dipole layers between amorphous silica and largely crystalline hafnia", "design": {"dopant": "Eu", "codopant": "Al", "share": 75}, "added_cations_1e14_per_cm2": {"Al": 5.44, "Eu": 1.81}, "method": "Learned potentials made this structure. NEP89 quenched the two films, and PET-MAD relaxed them, and then, with every mass set to 25 u, melted the middle of the stack at 5000 K, held it at 3200 K for 4.5 ps, cooled it to 1400 K in 9 ps and then to 100 K, and relaxed it. r²SCAN in VASP at 420 eV (PAW, Γ point, dipole correction) then relaxed it for up to 12 steps, towards 0.12 eV/Å. Atoms tagged 0 stayed where the potentials put them, and those tagged 2 moved as one body. A threshold shift is the vacuum step of a blank, which is the same stack with a layer of HfO₂, less this stack's. The learned potential is poor for open 4f shells, so it melted Y in place of Eu, and only the DFT relaxation tells the two apart. There Eu is trivalent, with its 4f electrons held in the core, so their levels are left out of the gap. Our DFT code has no PAW file of Eu, Gd or Yb with 4f in the core, so VASP calculated these cells. The undoped ones are our DFT code's.", "check_against_measurements": "This method missed its check: for six elements, differences between mean shifts were 0.32 V off, where 0.25 was allowed and predicting no change gives 0.44. That supports a large change's direction, and not its size. The other quantities are unchecked. Measured with Al alone, in other stacks: +40 mV for each 10¹⁴/cm² (Suarez-Segovia et al., IEEE Electron Device Letters), and +0.12 V for 0.56 nm of its oxide (Zheng et al., IEEE Transactions on Electron Devices, 2022). No measured shift was compared for Eu.", "limits": "There is no silicon channel, gate metal or fixed charge, and the layer was put at the interface by hand. The potentials have no explicit long-range electrostatics. PET-MAD's energies favour large dipoles more than r²SCAN's do, so it probably exaggerates differences between layers. The slab's free faces can set its gap. The melt's height is fixed by an assumed volume for each oxide, which the added thickness mostly repeats.", "note": "This is one small glass. Its step scatters from glass to glass by 0.6 to 1.2 V, depending on the layer, so only the mean of many is a prediction. A state's shares are of its weight inside VASP's PAW spheres, and another division would give other shares.", "zero_of_the_shifts": "The blank only adds HfO₂ to HfO₂, which should shift nothing, yet its vacuum step lies 0.26 ± 0.05 V from that of the stack with no layer, for an unknown cause. So the zero of these shifts is unsure by about that much, and those from the blank were mostly more negative than the measured ones.", "threshold_shift_of_all_cells_V": {"mean": 0.061, "standard_error": 0.088, "cells": 125, "mean_from_the_stack_with_no_layer": 0.329}, "r2SCAN": {"vacuum_step_hafnia_less_silica_eV": -1.647, "slab_gap_eV": 4.252, "highest_filled_state_shares": {"O": 0.93, "Si": 0.0, "Hf": 0.01, "Al": 0.0, "Eu": 0.06}, "lowest_empty_state_shares": {"O": 0.15, "Si": 0.0, "Hf": 0.85, "Al": 0.0, "Eu": 0.0}, "threshold_shift_V": 0.62, "largest_force_left_eV_per_angstrom": 0.29, "dopants": {"Al": {"effective_coordination_number": 4.22, "oxygen_bond_angstrom": 1.798, "share_of_its_oxygens_on_Si": 0.38, "share_of_its_oxygens_on_Hf": 0.67}, "Eu": {"effective_coordination_number": 4.56, "oxygen_bond_angstrom": 2.26, "share_of_its_oxygens_on_Si": 0.2, "share_of_its_oxygens_on_Hf": 0.6}}, "Si_O_Si_bridges": 41, "oxygens_on_one_Si": 15, "O_O_bonds": 0}, "structure_from_the_learned_potentials": {"cell_angstrom": [10.5, 10.5, 28.0], "elements": "O Si O Si O O O O O O Si O Si O O O O Si O Si O O O Si O O Si O O O O Si Si Si O O Si O Si O O O O O O O Si Si Si O Si O Si Si O Si O O O O Si O Si Si O O O O O O Si O O Hf O O O O O O O Hf O O Hf O O Hf Hf Hf Hf O O O O O Hf O O O O O Hf O Hf Hf Hf O Hf O Hf Hf O O O Hf O Hf Hf O O O O Hf O O O O O O Hf O O Hf O O Hf O O Hf Hf O O O Al Al Al O O O O O O Al O Al O O O Eu Eu O O Al", "tags": "10001100010110110101101110011001111100011100111000100111100001000000010011211212221112221112221121211221212112211211211221221222211222112112221111111111111111111111", "positions_angstrom": [[1.156, 3.987, 9.279], [8.499, 0.38, 6.348], [6.005, 5.307, 7.941], [9.253, 5.872, 6.883], [6.466, 2.004, 11.783], [7.013, 3.775, 9.908], [2.183, 1.842, 8.129], [8.112, 10.235, 7.792], [0.698, 2.908, 6.209], [6.427, 8.766, 8.957], [9.8, 2.844, 7.056], [2.328, 5.92, 10.655], [0.996, 2.376, 9.127], [5.594, 0.103, 7.322], [0.182, 1.734, 13.159], [7.768, 4.501, 15.363], [1.512, 9.627, 7.798], [6.436, 0.566, 15.071], [10.091, 1.973, 8.392], [9.11, 6.993, 9.775], [4.441, 3.815, 9.743], [7.318, 10.379, 5.336], [6.216, 0.621, 9.86], [6.29, 7.838, 10.258], [6.959, 2.086, 14.653], [7.854, 5.862, 6.051], [1.434, 7.113, 6.034], [8.554, 0.072, 11.417], [2.778, 8.346, 9.764], [1.994, 0.681, 5.769], [9.397, 4.352, 7.422], [9.525, 9.334, 11.66], [0.086, 2.586, 11.799], [0.755, 0.227, 13.545], [8.833, 8.455, 12.895], [7.454, 9.686, 15.274], [5.011, 2.874, 6.133], [5.503, 6.865, 5.833], [4.252, 7.87, 5.841], [6.375, 8.828, 11.58], [3.232, 7.67, 12.344], [1.007, 1.782, 10.64], [9.069, 6.907, 8.147], [4.816, 9.271, 5.125], [9.679, 8.411, 10.328], [4.899, 6.982, 10.389], [7.487, 3.21, 11.376], [2.5, 8.381, 8.189], [2.096, 2.129, 6.525], [8.59, 2.023, 6.326], [3.327, 7.209, 10.811], [5.71, 4.23, 5.552], [5.738, 3.947, 8.817], [0.991, 5.021, 10.541], [10.122, 5.856, 10.33], [6.881, 3.636, 14.279], [0.788, 4.061, 11.858], [1.685, 7.072, 7.654], [0.053, 6.23, 5.915], [9.991, 10.393, 6.042], [1.025, 9.971, 6.268], [4.858, 0.526, 15.482], [6.66, 10.376, 8.504], [6.28, 5.552, 6.34], [3.852, 8.416, 7.308], [5.303, 1.534, 5.251], [3.381, 3.003, 6.099], [5.571, 2.79, 7.678], [1.128, 8.597, 5.439], [6.274, 10.46, 13.392], [5.718, 0.02, 5.699], [2.946, 6.941, 5.348], [8.183, 0.244, 19.164], [6.832, 8.466, 13.658], [6.525, 9.375, 21.055], [6.284, 8.742, 17.536], [1.342, 5.569, 19.149], [6.523, 4.128, 21.056], [5.486, 7.23, 14.412], [8.276, 3.802, 22.867], [8.275, 9.054, 22.868], [4.773, 5.243, 21.35], [1.117, 8.009, 18.593], [1.28, 0.219, 19.252], [10.077, 1.404, 18.764], [10.024, 9.376, 21.052], [1.282, 1.36, 22.815], [8.274, 10.491, 21.342], [9.881, 7.934, 14.655], [1.229, 9.341, 17.041], [8.089, 4.425, 17.421], [10.027, 1.402, 20.861], [4.776, 1.36, 22.814], [3.021, 4.129, 21.057], [0.5, 9.802, 12.198], [6.392, 5.883, 17.097], [4.775, 10.49, 21.343], [6.968, 0.794, 16.888], [1.272, 3.8, 22.875], [9.063, 2.826, 11.287], [2.442, 0.577, 16.875], [6.524, 6.652, 20.865], [3.024, 7.906, 22.446], [8.17, 5.503, 19.153], [3.024, 2.653, 22.442], [2.388, 7.046, 14.034], [10.024, 2.656, 22.443], [10.003, 0.118, 17.284], [8.207, 9.498, 17.319], [1.27, 9.053, 22.869], [1.274, 5.241, 21.349], [10.04, 6.725, 18.614], [3.009, 2.84, 15.492], [3.027, 1.406, 20.854], [9.977, 5.238, 17.196], [2.794, 1.54, 18.645], [4.77, 3.8, 22.87], [6.497, 7.08, 18.83], [2.995, 7.008, 18.778], [10.027, 4.125, 21.056], [8.267, 1.363, 22.812], [1.051, 2.639, 18.243], [1.28, 6.613, 22.818], [1.273, 10.492, 21.341], [4.752, 8.074, 19.353], [3.029, 6.656, 20.862], [3.023, 9.381, 21.06], [10.024, 6.652, 20.865], [8.276, 6.612, 22.82], [8.553, 2.713, 18.367], [6.675, 1.641, 18.609], [6.522, 1.403, 20.856], [4.775, 9.05, 22.868], [6.525, 7.904, 22.447], [2.291, 0.377, 14.005], [6.2, 3.442, 17.847], [10.024, 7.908, 22.444], [4.776, 0.468, 18.909], [4.925, 5.546, 19.312], [6.522, 2.655, 22.44], [8.276, 5.242, 21.347], [4.774, 6.61, 22.824], [7.982, 7.101, 14.86], [3.595, 3.258, 18.157], [6.83, 0.22, 11.588], [3.732, 3.905, 14.287], [4.787, 4.561, 17.878], [5.466, 4.427, 14.678], [0.529, 6.777, 13.573], [3.808, 3.137, 12.763], [8.349, 8.005, 18.81], [10.423, 9.938, 14.703], [9.766, 8.128, 16.752], [3.207, 1.094, 15.324], [3.211, 8.721, 17.536], [6.519, 6.071, 15.288], [7.577, 6.819, 10.326], [2.704, 5.264, 14.69], [1.595, 8.105, 15.515], [1.818, 4.31, 16.97], [4.328, 2.224, 11.064], [3.464, 5.719, 17.286], [7.325, 4.1, 12.77], [4.735, 9.346, 18.087]]}, "structure_after_r2SCAN": {"cell_angstrom": [10.5, 10.5, 28.0], "elements": "O Si O Si O O O O O O Si O Si O O O O Si O Si O O O Si O O Si O O O O Si Si Si O O Si O Si O O O O O O O Si Si Si O Si O Si Si O Si O O O O Si O Si Si O O O O O O Si O O Hf O O O O O O O Hf O O Hf O O Hf Hf Hf Hf O O O O O Hf O O O O O Hf O Hf Hf Hf O Hf O Hf Hf O O O Hf O Hf Hf O O O O Hf O O O O O O Hf O O Hf O O Hf O O Hf Hf O O O Al Al Al O O O O O O Al O Al O O O Eu Eu O O Al", "tags": "10001100010110110101101110011001111100011100111000100111100001000000010011211212221112221112221121211221212112211211211221221222211222112112221111111111111111111111", "positions_angstrom": [[1.189, 4.015, 9.262], [8.499, 0.38, 6.348], [6.005, 5.307, 7.941], [9.253, 5.872, 6.883], [6.552, 2.08, 11.665], [7.09, 3.812, 9.788], [2.183, 1.842, 8.129], [8.112, 10.235, 7.792], [0.698, 2.908, 6.209], [6.451, 8.764, 8.93], [9.8, 2.844, 7.056], [2.431, 5.935, 10.638], [1.004, 2.403, 9.114], [5.594, 0.103, 7.322], [0.253, 1.794, 13.136], [7.824, 4.649, 15.144], [1.512, 9.627, 7.798], [6.531, 0.718, 14.918], [10.091, 1.973, 8.392], [9.18, 7.032, 9.759], [4.47, 3.818, 9.769], [7.318, 10.379, 5.336], [6.182, 0.623, 9.839], [6.363, 7.852, 10.242], [6.918, 2.255, 14.433], [7.854, 5.862, 6.051], [1.434, 7.113, 6.034], [8.629, 0.165, 11.246], [2.825, 8.367, 9.748], [1.994, 0.681, 5.769], [9.397, 4.352, 7.422], [9.627, 9.453, 11.523], [0.143, 2.661, 11.775], [0.932, 0.304, 13.392], [8.966, 8.643, 12.81], [7.63, 9.895, 15.062], [5.011, 2.874, 6.133], [5.503, 6.865, 5.833], [4.252, 7.87, 5.841], [6.478, 8.896, 11.52], [3.315, 7.796, 12.275], [1.055, 1.834, 10.633], [9.069, 6.907, 8.147], [4.816, 9.271, 5.125], [9.758, 8.474, 10.237], [4.978, 6.996, 10.386], [7.551, 3.286, 11.259], [2.5, 8.381, 8.189], [2.096, 2.129, 6.525], [8.59, 2.023, 6.326], [3.407, 7.242, 10.779], [5.71, 4.23, 5.552], [5.738, 3.947, 8.817], [1.068, 5.068, 10.52], [10.22, 5.925, 10.306], [6.912, 3.802, 14.078], [0.861, 4.123, 11.848], [1.685, 7.072, 7.654], [0.053, 6.23, 5.915], [9.991, 10.393, 6.042], [1.025, 9.971, 6.268], [4.959, 0.524, 15.423], [6.66, 10.376, 8.504], [6.28, 5.552, 6.34], [3.852, 8.416, 7.308], [5.303, 1.534, 5.251], [3.381, 3.003, 6.099], [5.571, 2.79, 7.678], [1.128, 8.597, 5.439], [6.309, 10.586, 13.263], [5.718, 0.02, 5.699], [2.946, 6.941, 5.348], [8.271, 0.564, 18.871], [6.937, 8.619, 13.542], [6.597, 9.745, 20.715], [6.383, 9.022, 17.203], [1.411, 5.912, 18.808], [6.595, 4.498, 20.716], [5.557, 7.419, 14.242], [8.348, 4.172, 22.527], [8.347, 9.423, 22.528], [4.845, 5.612, 21.01], [1.184, 8.353, 18.318], [1.358, 0.574, 18.956], [10.16, 1.691, 18.434], [10.096, 9.746, 20.711], [1.354, 1.73, 22.474], [8.346, 10.861, 21.001], [9.978, 7.959, 14.491], [1.284, 9.566, 16.688], [8.164, 4.715, 17.182], [10.099, 1.771, 20.52], [4.848, 1.73, 22.474], [3.094, 4.499, 20.717], [0.606, 9.933, 12.038], [6.468, 6.126, 16.845], [4.848, 10.86, 21.002], [7.09, 1.046, 16.625], [1.344, 4.17, 22.535], [9.136, 2.909, 11.239], [2.472, 0.794, 16.583], [6.596, 7.022, 20.525], [3.096, 8.276, 22.106], [8.257, 5.828, 18.861], [3.096, 3.023, 22.102], [2.456, 7.119, 13.908], [10.097, 3.025, 22.102], [10.09, 0.362, 16.999], [8.311, 9.769, 17.099], [1.342, 9.423, 22.529], [1.346, 5.61, 21.009], [10.106, 7.06, 18.307], [3.239, 2.956, 15.348], [3.099, 1.776, 20.514], [10.007, 5.559, 16.89], [2.86, 1.848, 18.298], [4.842, 4.17, 22.53], [6.531, 7.414, 18.511], [3.073, 7.348, 18.426], [10.1, 4.495, 20.716], [8.339, 1.733, 22.472], [1.108, 2.899, 17.864], [1.352, 6.982, 22.478], [1.345, 10.862, 21.001], [4.795, 8.44, 18.949], [3.101, 7.026, 20.522], [3.095, 9.75, 20.72], [10.096, 7.022, 20.525], [8.348, 6.982, 22.48], [8.624, 2.998, 18.064], [6.748, 1.941, 18.318], [6.595, 1.772, 20.516], [4.848, 9.42, 22.528], [6.597, 8.274, 22.106], [2.492, 0.489, 13.75], [6.252, 3.721, 17.594], [10.097, 8.278, 22.104], [4.846, 0.787, 18.53], [4.983, 5.904, 18.993], [6.594, 3.025, 22.1], [8.348, 5.612, 21.007], [4.847, 6.979, 22.484], [8.061, 7.205, 14.653], [3.639, 3.604, 17.958], [6.914, 0.316, 11.507], [3.846, 4.0, 14.094], [4.849, 4.863, 17.597], [5.523, 4.648, 14.452], [0.632, 6.908, 13.312], [3.954, 3.051, 12.688], [8.395, 8.316, 18.572], [10.751, 9.946, 14.604], [9.791, 8.359, 16.537], [3.364, 1.23, 15.097], [3.275, 8.984, 17.116], [6.568, 6.212, 15.047], [7.663, 6.86, 10.352], [2.71, 5.289, 14.401], [1.562, 7.953, 15.457], [1.839, 4.642, 16.664], [4.294, 2.072, 10.935], [3.572, 6.038, 16.955], [7.364, 4.255, 12.58], [4.802, 9.69, 17.603]]}, "run_times": ["melt and quench of 2 cells with the learned potential PET-MAD, 64 runs (164 atoms): 3,118 to 6,490 s each on 4 vCPUs (AMD EPYC).", "r²SCAN relaxation in VASP, 128 runs (164 atoms): 824 to 10,440 s each on 16 vCPUs (AMD EPYC, Intel Xeon).", "HSE06 single point in VASP, 4 runs (164 atoms): 1,146 to 2,116 s each on 16 vCPUs (AMD EPYC)."]}